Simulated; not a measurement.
{"formula": "Sn2S3", "space_group": "P2_1/m", "property": "orbital make-up of the electronic states", "method": {"name": "r²SCAN+rVV10, with Löwdin's projections of the states", "program": "our DFT code", "known_error": "In our tests on 61 crystals, our DFT code and VASP agreed within 0.05 eV on a centre and 1 point on a share nine times in ten, but another choice of orbitals often changes a share by 10 to 60% of itself, and typically moves a centre by 0.1 eV, or by 0.3 for an early metal's d and 0.7 for a metal's p."}, "notes": ["Our DFT code projects the states on free atoms' orbitals, made orthogonal by Löwdin's method, and our own script averages over energy, so counts and shares are approximate.", "A shell's centre is the mean energy of the middle 80% of its filled states, over all its element's atoms, and its marks are the means around their 10% and 90% points. Its count includes its share of the bonds, so a formally empty shell has one too.", "Energies are from the valence-band top, and states are counted down to −17 eV. A shell may have gaps between its marks, so its centre is a mean and needn't be a level. Weight in a distant band can pull a mark far out, and the centre too.", "The shares of the highest filled and the lowest empty state are means over any states that are degenerate with them. Those within 0.3 eV can differ, since a flatter band nearby can outweigh that state.", "The rest of the states lies in shells that aren't named, such as most elements' outer s, or in no orbital, as between the atoms.", "These states are calculated without spin–orbit coupling, which would split Sn 5p."], "caution": "The crystal's structure or ground state is in some doubt; see the notes after the results.", "values": {"filled_shells": {"Sn 5s": {"electrons_per_atom": 1.5, "centre_eV": -6.58, "lower_mark_eV": -12.0, "upper_mark_eV": -1.2}, "Sn 5p": {"electrons_per_atom": 1.8, "centre_eV": null, "lower_mark_eV": null, "upper_mark_eV": -1.8}, "S 3p": {"electrons_per_atom": 4.6, "centre_eV": -3.01, "lower_mark_eV": -6.3, "upper_mark_eV": -1.1}}, "shares_within_0.3_eV_of_the_valence_band_top_percent": {"S 3p": 75, "Sn 5s": 18, "Sn 5p": 5, "the rest": 3}, "shares_within_0.3_eV_of_the_conduction_band_bottom_percent": {"S 3p": 45, "Sn 5s": 29, "Sn 5p": 17, "the rest": 9}, "shares_of_the_highest_filled_state_percent": {"S 3p": 78, "Sn 5s": 17, "Sn 5p": 3, "the rest": 2}, "shares_of_the_lowest_empty_state_percent": {"S 3p": 44, "Sn 5s": 29, "Sn 5p": 19, "the rest": 8}}, "structure": {"cell": {"a": 7.651, "b": 3.755, "c": 8.511, "beta": 98.19}, "sites": [["Sn", "2e", 0.1163, 0.25, 0.3408], ["Sn", "2e", 0.6715, 0.25, 0.1319], ["S", "2e", 0.1152, 0.25, 0.8987], ["S", "2e", 0.5564, 0.25, 0.8297], ["S", "2e", 0.7972, 0.25, 0.4401]], "relaxed_in": "r²SCAN+rVV10", "starting_structure": "a calculated one from the Alexandria database"}, "ground_state": {"method": "r²SCAN+rVV10", "program": "our DFT code", "energy_above_hull_meV_per_atom": 72, "magnetic_order": "none"}, "notes_on_the_results": {"notes": ["Part of Sn 5p lies far down, among the s bands, which pull its lower mark down to −13.5 eV, and can pull its centre too, which comes out at −5.68 eV, so neither is given as a value.", "The remaining notes are on the crystal's structure and ground state.", "The crystal lies 72 meV per atom above another structure of this formula, a measured one (COD 9011236) in space group Pnma.", "At its size, the gap in r²SCAN+rVV10 is typically 20 to 40% too narrow, by our tests, and can be under half the real one."]}, "run_times": {"this_property": ["Our DFT code, r²SCAN+rVV10 single point with density of states (10 atoms, 128 k-points, 840-point k-mesh for the density of states): 21 s on 16 vCPUs (AMD EPYC)."]}}